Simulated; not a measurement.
{"formula": "Er2Pt", "space_group": "Pnma", "property": "relaxed structure and formation energy", "method": {"name": "r²SCAN", "program": "our DFT code", "known_error": "On compounds of trivalent lanthanides with 4f in the core in our tests, it missed measured volumes by 1.5% and five formation enthalpies by 0.1 eV per atom on average. Its competing phases and elements may have used one too. Put on one zero, their energies agreed within 0.13 meV per atom in nine of ten, but about one magnetic run in fifty ended in another state."}, "notes": ["A learned potential took the relaxation's first steps, and DFT finished it. No distortion of lower symmetry was looked for, except any that an order of spins or orbitals brings, so the crystal may be unstable against one.", "The values with spin–orbit coupling rest on a further run, with no atom moved. All the others leave it out. The coupling's change in the states at the Fermi level is from a coarse mesh of k-points, which in our tests left it up to 0.06 per eV per atom off.", "The hull is built from a list of measured and predicted phases of these elements, in the same method. Most of those were relaxed by a learned potential and then loosely by DFT, which in a few left the potential's cell as it was.", "The states at the Fermi level are averaged over about 0.1 eV.", "A label such as Er1 counts that element's sites, in the structure's order.", "Our list of phases has no other structure of this formula, so none was compared.", "Er is calculated as trivalent, with its 4f electrons held in the core, so their moment and levels are left out. Its PAW file is pslibrary's, regenerated with an added f projector that was set by agreement with VASP.", "Its values with spin–orbit coupling are our DFT code's without it, plus the changes that VASP finds in r²SCAN, since our DFT code can't add it with our PAW files that hold 4f electrons in the core."], "values": {"formation_energy_eV_per_atom": -1.072, "energy_above_hull_meV_per_atom": 0, "band_gap_eV": 0.0, "states_at_fermi_level_per_eV_per_atom": 0.83, "unenhanced_sommerfeld_coefficient_mJ_per_K2_per_mol_of_atoms": 1.97, "density_g_per_cm3": 12.25, "volume_Å3_per_atom": 23.93, "magnetic_order_without_4f_moments": "none", "formation_energy_with_spin_orbit_eV_per_atom": -1.063, "band_gap_with_spin_orbit_eV": 0.0, "states_at_fermi_level_with_spin_orbit_per_eV_per_atom": 0.85, "dimensions_of_bonding": 3, "is_polar": false, "nearest_neighbours_Å": {"Er–Pt": 2.78}, "neighbours": {"Er1": "5 Pt (1 at 2.78, 2 at 3.01 and 2 at 3.60 Å) and 5 Er (1 at 3.35, 2 at 3.39 and 2 at 3.48 Å)", "Er2": "4 Pt (1 at 2.83 and 3 at 2.91 Å) and 7 Er at 3.35 to 3.48 Å", "Pt": "9 Er (7 at 2.78 to 3.01 and 2 at 3.60 Å)"}, "lowest_mixture_of_other_formulas": [{"formula": "Er5Pt3", "space_group": "P4/ncc", "share_of_atoms": 0.533, "formation_energy_eV_per_atom": -1.161, "structure_is_from": "Alexandria"}, {"formula": "Er5Pt2", "space_group": "C2/c", "share_of_atoms": 0.467, "formation_energy_eV_per_atom": -0.909, "structure_is_from": "Alexandria"}], "energy_above_that_mixture_meV_per_atom": -29}, "measured": ["Measured at an unlisted temperature: a = 7.037 Å, b = 4.705 Å and c = 8.668 Å (Physica Status Solidi, Sectio A: Applied Research 86, 295, 1984; COD 1524412). The relaxed volume is 0.1% larger. In the measured cell, the relaxed fractional coordinates put every atom within 0.08 Å of its measured place.", "Measured: volume 23.92 Å³/atom (diffraction)."], "structure": {"cell": {"a": 7.03, "b": 4.72, "c": 8.655}, "sites": [["Er", "4c", 0.009, 0.25, 0.1672], ["Er", "4c", 0.1437, 0.25, 0.581], ["Pt", "4c", 0.2412, 0.25, 0.9076]], "relaxed_in": "r²SCAN", "before_relaxation": {"source": "a measured one from the Crystallography Open Database", "space_group": "Pnma", "cell": {"a": 7.037, "b": 4.705, "c": 8.668}, "sites": [["Er", "4c", 0.012, 0.25, 0.171], ["Er", "4c", 0.14, 0.25, 0.58], ["Pt", "4c", 0.252, 0.25, 0.906]]}}, "notes_on_the_results": {"notes": ["The formation energy is relative to hcp Er (with weak ferromagnetic 5d moments in r²SCAN; another order or stacking of that metal may lie slightly lower) and fcc Pt.", "The relaxed crystal is itself among the listed phases, one from the Materials Project, and the Materials Project or the COD lists a sample in its space group.", "Formation energies here have false steps from one lanthanide to the next. The energy above the hull mostly cancels these steps. These calculations overstate the lanthanides' contraction. In our r²SCAN tests against measured cells, insulators' volumes were typically 2% too large with Pr or Nd and 1 to 2% too small with Dy to Tm, against 0.5% too large with Y, La or Lu.", "No lower state came from starting with parallel or opposed spins.", "In r²SCAN the crystal came out without moments, but a metal with much Er can have a lower state with weak 5d moments, as the element has. Its formation energy, and any height above the hull, would then be slightly too high."]}, "run_times": {"relaxation_and_ground_state": ["Our DFT code, r²SCAN single point, 14 runs (12 atoms): from 13 s (120 k-points, light settings) to 49 s (120 k-points, spin-polarised, light settings) on 4 vCPUs (AMD EPYC), summing to 7.6 min.", "Our DFT code, r²SCAN single point, 4 runs (12 atoms): from 10 s (120 k-points, spin-polarised, light settings) to 12 s (320 k-points) on 16 vCPUs (AMD EPYC), summing to 44 s.", "Our DFT code, r²SCAN relaxation (12 atoms, 144 k-points, 5 steps): 11 s on 16 vCPUs (AMD EPYC).", "Our DFT code, r²SCAN single point with band energies (12 atoms, 144 k-points, bands at 162 k-points): 15 s on 16 vCPUs (AMD EPYC)."]}}